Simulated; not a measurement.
{"formula": "LaYSeS", "space_group": "R3m", "property": "electric field gradients and quadrupole couplings", "method": {"name": "r²SCAN", "program": "dft", "known_error": "In our tests on 74 crystals, 83 quadrupole couplings of various elements lay typically 10% from the measured ones, and within 25% four times in five, though small ones can be far off."}, "notes": ["The gradients are for atoms at rest. Vzz is the tensor's principal value of largest size. A coupling is the size of eQVzz/h, for the isotope's tabulated quadrupole moment Q (Stone, IAEA, INDC(NDS)-0833, 2021)."], "caution": "Some of these results are doubtful; see the notes after them.", "values": {"sites": {"La": {"Vzz_1e21_V_per_m2": -1.68, "asymmetry": 0.0, "Vzz_axis": "along c", "isotope": "139La", "quadrupole_coupling_size_MHz": 8.36, "highest_NQR_line_MHz": 1.79}, "Y": {"Vzz_1e21_V_per_m2": 0.37, "asymmetry": 0.0}, "Se": {"Vzz_1e21_V_per_m2": 0.68, "asymmetry": 0.0}, "S": {"Vzz_1e21_V_per_m2": -0.22, "asymmetry": 0.0, "isotope": "33S", "quadrupole_coupling_size_MHz": 0.362, "highest_NQR_line_MHz": 0.181}}}, "structure": {"cell": {"a": 4.079, "c": 20.566}, "sites": [["La", "3a", 0, 0, 0], ["Y", "3a", 0, 0, 0.4848], ["Se", "3a", 0, 0, 0.2362], ["S", "3a", 0, 0, 0.75]], "relaxed_in": "r²SCAN", "starting_structure": "a calculated one from the Alexandria database"}, "ground_state": {"method": "r²SCAN", "program": "dft", "energy_above_hull_meV_per_atom": 6, "magnetic_order": "none"}, "notes_on_the_results": {"notes": ["At Y, Se and S, a coarser mesh of k-points may change the gradient by up to a quarter, or by 0.04 × 10²¹ V/m² where it is small."]}, "run_times": {"this_property": ["r²SCAN single point with electric field gradients (4 atoms, 10,976 k-points): 34 s on 16 vCPUs (AMD EPYC).", "r²SCAN single point with electric field gradients (4 atoms, 4,000 k-points): 44 s on 4 vCPUs (AMD EPYC).", "Together these used 12 vCPU-minutes."]}}